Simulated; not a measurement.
{"formula": "CsNpF8", "space_group": "P4/nmm", "property": "refractive index and optical absorption", "method": {"name": "r²SCAN with spin–orbit coupling, by independent particles, with the shift that would give HSE06's gap without the coupling, and without excitons, local fields or phonons", "program": "dft", "known_error": "In our tests it missed 15 measured gaps of compounds of Tl, Pb or Bi by 0.4 eV on average, mostly too low, and eight refractive indices were 4% too high."}, "notes": ["Each transition is smeared by 0.1 eV, which limits how well an onset is placed.", "The remaining notes are on the crystal's structure and ground state.", "Where empty 5f levels set the gap, that in r²SCAN can be far narrower than a hybrid functional's, and we haven't tested it against measurement.", "With spin–orbit coupling a gap in r²SCAN is usually too narrow, so it needn't be nearer the real one than the gap without."], "values": {"refractive_index_at_long_wavelengths": 1.82, "electronic_permittivity": 3.29, "refractive_index_at_589_nm": 1.93, "refractive_index_at_589_nm_by_polarisation": {"across c": 1.92, "along c": 1.94}, "birefringence_at_long_wavelengths": 0.014, "birefringence_at_589_nm": 0.014, "abbe_number": 6.3, "onset_of_direct_absorption_at_1_per_μm_eV": 2.76, "onset_above_band_gap_eV": 0.04, "onset_of_direct_absorption_at_10_per_μm_eV": 3.26, "direct_absorption_at_589_nm_per_μm": 0, "efficiency_of_an_ideal_solar_cell_0.5_μm_thick_by_direct_absorption_percent": 7.5}, "structure": {"origin_choice": 2, "cell": {"a": 7.893, "c": 5.493}, "sites": [["Cs", "2a", 0.75, 0.25, 0], ["Np", "2c", 0.25, 0.25, 0.3991], ["F", "8i", 0.25, 0.0317, 0.6044], ["F", "8j", 0.0964, 0.0964, 0.1866]], "relaxed_in": "r²SCAN", "starting_structure": "a guess, made by putting other elements into another crystal's structure, and relaxing or resizing it with learned potentials"}, "ground_state": {"method": "r²SCAN", "program": "dft", "energy_above_hull_meV_per_atom": 0, "magnetic_order": "none"}, "notes_on_the_results": {"notes": ["Every transition is moved up by 1.21 eV, which without the coupling would make the least direct gap 3.45 eV, as in HSE06. The coupling narrows r²SCAN's least direct gap by 0.69 eV, to 1.55 eV, which the shift makes 2.76 eV. It narrows r²SCAN's band gap by 0.72 eV, and the same change turns the 3.44 eV in HSE06 into 2.72 eV.", "Some polarisation reaches 1 per μm at 2.76 eV, and at 2.86 eV all of them do, a spread of 0.10 eV. By axis, it is first reached at 2.86 eV across c and 2.76 eV along c.", "Up to 10 eV, the mean ε₂, smoothed by 0.1 eV, has 5 peaks, of which the lowest in energy and the most prominent are 0.83 at 2.9 eV, 3.1 at 4.0 eV, 3.0 at 4.8 eV and 3.4 at 6.6 eV.", "Sunlight (AM1.5G) offers 3.8 mA/cm² above the band gap of 2.72 eV, of which a film 500 nm thick on a mirror, with no reflection at its front, absorbs 3.4. With only the radiative loss of a perfect absorber with that gap, a film's efficiency would be 7.5%.", "Without the coupling, by the same functional and shift, absorption would reach 1 per μm at 3.45 eV, which is 0.01 eV above its band gap of 3.44 eV; the index at 589 nm would be 1.93; the Abbe number would be 9.6; a film's efficiency would be 1.5%.", "With an empty 5f shell, the real absorption can begin far under HSE06's gap. UO₃'s begins about 1 eV under it (Wei et al., Chem. Sci. 16, 6744, 2025), and uranyl salts absorb from 2.5 eV (Skrodzki et al., Sci. Rep. 8, 11629, 2018), though our HSE06 gives UO₂F₂ a gap of 5.0 eV. r²SCAN misplaces the f levels of Np, so the transitions from or to them are unreliable."]}, "run_times": {"this_property": ["r²SCAN single point (20 atoms, 24 k-points): 25 s on 4 vCPUs (Intel Xeon).", "HSE06 single point with band energies (20 atoms, 45 k-points, bands at 6 k-points): 91 s on 16 vCPUs (AMD EPYC).", "r²SCAN+SOC single point with band energies (20 atoms, 24 k-points, with a search for the band edges over many further k-points): 6.3 min on 16 vCPUs (Intel Xeon).", "r²SCAN+SOC single point with independent-particle optics (20 atoms, 54 k-points, 3,456-point k-mesh for the optics, 186 empty bands): 81 min on 32 vCPUs (Intel Xeon).", "r²SCAN single point with independent-particle optics (20 atoms, 54 k-points, 3,456-point k-mesh for the optics, 93 empty bands): 2.4 min on 16 vCPUs (AMD EPYC).", "r²SCAN single point with independent-particle optics (20 atoms, 48 k-points, 93 empty bands, k·p interpolation between the k-points): 12 min on 4 vCPUs (Intel Xeon).", "Together these used 47 vCPU-hours."]}}